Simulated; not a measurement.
{"formula": "CaCu2Ge2", "space_group": "P4/nmm", "property": "electric field gradients and quadrupole couplings", "method": {"name": "r²SCAN", "program": "dft", "known_error": "In our tests on 74 crystals, 83 quadrupole couplings of various elements lay typically 10% from the measured ones, and within 25% four times in five, though small ones can be far off."}, "notes": ["The gradients are for atoms at rest. Vzz is the tensor's principal value of largest size. A coupling is the size of eQVzz/h, for the isotope's tabulated quadrupole moment Q (Stone, IAEA, INDC(NDS)-0833, 2021). A site's number counts its element's sites in the structure's order."], "caution": "Some of these results are doubtful; see the notes after them.", "values": {"sites": {"Ca": {"Vzz_1e21_V_per_m2": 1.1, "asymmetry": 0.0, "isotope": "43Ca", "quadrupole_coupling_size_MHz": 1.09, "highest_NQR_line_MHz": 0.233}, "Cu1": {"Vzz_1e21_V_per_m2": 0.09, "asymmetry": 0.0, "Vzz_axis": "along c", "isotope": "63Cu", "quadrupole_coupling_size_MHz": 0.482, "highest_NQR_line_MHz": 0.241}, "Cu2": {"Vzz_1e21_V_per_m2": -1.37, "asymmetry": 0.0, "Vzz_axis": "along c (towards a neighbouring Ge)", "isotope": "63Cu", "quadrupole_coupling_size_MHz": 7.3, "highest_NQR_line_MHz": 3.65}, "Ge1": {"Vzz_1e21_V_per_m2": -10.0, "asymmetry": 0.0, "isotope": "73Ge", "quadrupole_coupling_size_MHz": 47.4, "highest_NQR_line_MHz": 7.9}, "Ge2": {"Vzz_1e21_V_per_m2": null}}}, "structure": {"origin_choice": 2, "cell": {"a": 4.117, "c": 10.174}, "sites": [["Ca", "2c", 0.25, 0.25, 0.2444], ["Cu", "2a", 0.75, 0.25, 0], ["Cu", "2c", 0.25, 0.25, 0.6347], ["Ge", "2b", 0.75, 0.25, 0.5], ["Ge", "2c", 0.25, 0.25, 0.87]], "relaxed_in": "r²SCAN", "starting_structure": "a calculated one from the Alexandria database"}, "ground_state": {"method": "r²SCAN", "program": "dft", "energy_above_hull_meV_per_atom": 46, "magnetic_order": "none"}, "notes_on_the_results": {"notes": ["In 10²¹ V/m², Vzz comes out as +0.49 (asymmetry 0.00) at Ge2. That isn't given as a value, since it changes much with the k-points.", "At Cu1, a coarser mesh of k-points changes the gradient by 18%.", "At Cu2, a coarser mesh of k-points changes the gradient by 17%.", "By Löwdin's projections, Cu1's d orbitals hold 9.69 electrons, and dxy + dx²−y² − (dxz + dyz)/2 − dz² is +0.01, with z along the axis of Vzz; Cu2's d orbitals hold 9.69 electrons, and dxy + dx²−y² − (dxz + dyz)/2 − dz² is 0.00, with z along the axis of Vzz. These counts move charge from anions to cations, so they compare only between sites with like neighbours, and to about 0.03 electron. A positive imbalance makes Vzz more positive, but uneven p orbitals, which aren't counted, often outweigh it.", "At Ca and Ge1, a coarser mesh of k-points may change the gradient by up to a quarter, or by 0.04 × 10²¹ V/m² where it is small.", "The remaining notes are on the crystal's structure and ground state.", "The crystal lies 46 meV per atom above another structure of this formula, one from the Materials Project in space group I4/mmm."]}, "run_times": {"this_property": ["r²SCAN single point with electric field gradients, 2 runs (10 atoms): 8 s (1,152 k-points) and 28 s (2,250 k-points) on 16 vCPUs.", "r²SCAN single point (10 atoms, 576 k-points): 42 s on 4 vCPUs (Intel Xeon).", "Together these used 12 vCPU-minutes."]}}